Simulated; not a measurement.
{"formula": "TaS2", "space_group": "R-3m", "property": "phonon-limited electrical resistivity", "method": {"name": "An attempt at harmonic phonons and their coupling to the electrons by linear response in r²SCAN, without spin–orbit coupling", "program": "dft", "known_error": "In our tests, several metals that have been made had an imaginary phonon in PBEsol, and of the 48 that didn't, three had one in r²SCAN."}, "notes": ["The second relaxation and the linear response have no dispersion forces."], "values": {"resistivity_300K_microohm_cm": null}, "structure": {"cell": {"a": 3.365, "c": 36.176}, "sites": [["Ta", "6c", 0, 0, 0.0824], ["S", "6c", 0, 0, 0.2089], ["S", "6c", 0, 0, 0.3738]], "relaxed_in": "r²SCAN+rVV10", "starting_structure": "a calculated one from the Materials Project"}, "ground_state": {"method": "r²SCAN+rVV10", "program": "dft", "energy_above_hull_meV_per_atom": 26, "magnetic_order": "none"}, "notes_on_the_results": {"notes": ["No value is given. In r²SCAN it has an imaginary harmonic phonon, of 9.4i meV at q = (0.25, 0, 1) in the reciprocal axes of the cell that is given. The crystal may distort, or be held by its atoms' own motion, or the functional may be wrong. In that phonon, Ta has 69% of the atoms' mean square displacement and S 31%. That displacement is 72% in the plane of a and b and 28% along c. Of the mean square motion between Ta and its nearest neighbours (S), 12% is along the bonds and the rest across them. The run stops at the first phonon past about 2.5i meV, so any that it hadn't reached may be more strongly imaginary. For the linear response, the crystal was first relaxed again in r²SCAN, where its volume is 5.1% larger and its cell's proportions change by 4%. Spin–orbit coupling is left out, which may matter with Ta.", "The remaining notes are on the crystal's structure and ground state.", "The crystal lies 26 meV per atom above another structure of this formula, a measured one (COD 9007815) in space group P6_3/mmc."]}, "run_times": {"this_property": ["r²SCAN single point (6 atoms, 100 k-points): 5 s on 4 vCPUs (AMD EPYC).", "r²SCAN relaxation (6 atoms, 361 k-points, 6 steps): 12 s on 4 vCPUs (AMD EPYC).", "r²SCAN relaxation (6 atoms, 1,024 k-points, 5 steps): 9 s on 16 vCPUs (AMD EPYC).", "r²SCAN DFPT electron–phonon coupling with its ground state, Boltzmann resistivity and Eliashberg equations, stopped early after an imaginary phonon (6 atoms, 128 k-points, 16-point q-mesh): 3.7 min on 16 vCPUs (AMD EPYC).", "Together these used 63 vCPU-minutes."]}}